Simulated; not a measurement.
{"series": "Loss of a proton from Te(IV) with 1 × L, at a net charge of 0", "what_changes": "the ligand L", "about": "These values are gathered from the members' own records, and the series may have further members that aren't given here. A pair of members is compared in the methods that have both. The methods disagree on it if two put it in opposite orders, each by more than any stated margin, and it's otherwise too close to tell if one is within that margin. Signs are counted likewise. A percentage is null where the mean size is within the margin. Agreement between methods doesn't show that they're right.", "quantities": [{"quantity": "pKa, with 12 outer waters", "methods_and_checks": ["Single points in def2-TZVPD and SMD water, with any CCSD(T) in a local approximation (DLPNO) and near its basis limit, on B3LYP-D4's structures and vibrations of the lowest forms that a learned potential proposed, at 25 °C. Any CCSD(T) has ωB97M-V's outer waters. All methods share their arrangements, which scatter by about 6 kJ/mol a solute, so small differences between members may be chance. Against 183 pKa values of complexes and oxoacids that were measured, or follow from measured constants, ωB97M-V's values with 12 outer waters were 1.6 powers of ten off on average (26% of their mean size), with a mean error of −0.3. The other methods' average misses were: PBE0-D3(BJ) 2.2, r²SCAN-D4 2.6, CCSD(T) 2.1 (on 81). Between like-charged cases that differ only in the ion or the ligand, the 1548 changes were off by 55% of their measured mean size, and 90% of the 1221 of a power of ten or more had the right sign. Within one oxidation state, the 563 changes were off by 80% of their measured mean size, and 85% of the 362 of a power of ten or more had the right sign. The check of ωB97M-V, whose marks were 2 powers of ten, 50% and 85%, was missed. "], "members": [{"member": "chloride", "note": "[TeCl(OH)₃(H₂O)₂] ⇌ [TeOCl(OH)₂(H₂O)]⁻ + H₂O + H⁺.", "ωB97M-V": 5.7, "PBE0-D3(BJ)": 4.3, "r²SCAN-D4": 3.6, "CCSD(T)": 4.0}, {"member": "fluoride", "note": "[TeF(OH)₃(H₂O)] ⇌ [TeOF(OH)₂]⁻ + H₂O + H⁺. Its record lists a doubt.", "ωB97M-V": 3.5, "PBE0-D3(BJ)": 2.3, "r²SCAN-D4": 2.3, "CCSD(T)": 2.2}, {"member": "peroxide", "note": "[Te(HO₂)(OH)₃(H₂O)] ⇌ [TeO(HO₂)(OH)₂]⁻ + H₂O + H⁺.", "ωB97M-V": 6.4, "PBE0-D3(BJ)": 3.7, "r²SCAN-D4": 4.1}], "agreement": {"margin": 0.5, "all methods": {"on_each_member's_sign": {"agree": 3, "disagree": 0}, "on_each_pair's_order": {"agree": 2, "disagree": 1}}, "PBE0-D3(BJ) against ωB97M-V": {"on_each_member's_sign": {"agree": 3, "disagree": 0}, "on_each_pair's_order": {"agree": 2, "disagree": 1}, "mean_difference": -1.77, "mean_absolute_difference_as_percent_of_the_mean_size": 34.0, "mean_absolute_difference_in_changes_between_members_as_percent_of_their_mean_size": 51.7}, "r²SCAN-D4 against ωB97M-V": {"on_each_member's_sign": {"agree": 3, "disagree": 0}, "on_each_pair's_order": {"agree": 2, "disagree": 0, "too_close_to_tell": 1}, "mean_difference": -1.87, "mean_absolute_difference_as_percent_of_the_mean_size": 35.9, "mean_absolute_difference_in_changes_between_members_as_percent_of_their_mean_size": 37.9}, "CCSD(T) against ωB97M-V": {"on_each_member's_sign": {"agree": 2, "disagree": 0}, "on_each_pair's_order": {"agree": 1, "disagree": 0}, "mean_difference": -1.5, "mean_absolute_difference_as_percent_of_the_mean_size": 32.6, "mean_absolute_difference_in_changes_between_members_as_percent_of_their_mean_size": 18.2}}}, {"quantity": "pKa, with no outer waters", "methods_and_checks": ["Single points in def2-TZVPD and SMD water, with any CCSD(T) in a local approximation (DLPNO) and near its basis limit, on B3LYP-D4's structures and vibrations of the lowest forms that a learned potential proposed, at 25 °C. Each species' form was chosen by ωB97M-V, allowing for outer waters, and so needn't be its lowest without them, or in another method. Against 184 pKa values of complexes and oxoacids that were measured, or follow from measured constants, ωB97M-V's values with no outer waters were 3.7 powers of ten off on average (61% of their mean size), with a mean error of −1.6. The other methods' average misses were: PBE0-D3(BJ) 3.7, r²SCAN-D4 3.6, LC-ωPBE-D3(BJ) 3.8, CCSD(T) 4.3 (on 98). Between like-charged cases that differ only in the ion or the ligand, the 1583 changes were off by 91% of their measured mean size, and 87% of the 1256 of a power of ten or more had the right sign. Within one oxidation state, the 564 changes were off by 118% of their measured mean size, and 85% of the 363 of a power of ten or more had the right sign. The check of ωB97M-V, whose marks were 2 powers of ten, 50% and 85%, was missed. "], "members": [{"member": "chloride", "note": "[TeCl(OH)₃(H₂O)₂] ⇌ [TeOCl(OH)₂(H₂O)]⁻ + H₂O + H⁺.", "ωB97M-V": 3.8, "PBE0-D3(BJ)": 6.5, "r²SCAN-D4": 5.5, "LC-ωPBE-D3(BJ)": 6.1, "CCSD(T)": 3.7}, {"member": "fluoride", "note": "[TeF(OH)₃(H₂O)] ⇌ [TeOF(OH)₂]⁻ + H₂O + H⁺. Its record lists a doubt.", "ωB97M-V": 4.9, "PBE0-D3(BJ)": 7.2, "r²SCAN-D4": 6.5, "LC-ωPBE-D3(BJ)": 7.1, "CCSD(T)": 5.3}, {"member": "peroxide", "note": "[Te(HO₂)(OH)₃] ⇌ [TeO(HO₂)(OH)₂]⁻ + H⁺.", "ωB97M-V": 6.5, "PBE0-D3(BJ)": 8.4, "r²SCAN-D4": 7.1, "LC-ωPBE-D3(BJ)": 9.1, "CCSD(T)": 7.4}], "agreement": {"margin": 0.5, "all methods": {"on_each_member's_sign": {"agree": 3, "disagree": 0}, "on_each_pair's_order": {"agree": 3, "disagree": 0}}, "PBE0-D3(BJ) against ωB97M-V": {"on_each_member's_sign": {"agree": 3, "disagree": 0}, "on_each_pair's_order": {"agree": 3, "disagree": 0}, "mean_difference": 2.3, "mean_absolute_difference_as_percent_of_the_mean_size": 45.4, "mean_absolute_difference_in_changes_between_members_as_percent_of_their_mean_size": 29.6}, "r²SCAN-D4 against ωB97M-V": {"on_each_member's_sign": {"agree": 3, "disagree": 0}, "on_each_pair's_order": {"agree": 3, "disagree": 0}, "mean_difference": 1.3, "mean_absolute_difference_as_percent_of_the_mean_size": 25.7, "mean_absolute_difference_in_changes_between_members_as_percent_of_their_mean_size": 40.7}, "LC-ωPBE-D3(BJ) against ωB97M-V": {"on_each_member's_sign": {"agree": 3, "disagree": 0}, "on_each_pair's_order": {"agree": 3, "disagree": 0}, "mean_difference": 2.37, "mean_absolute_difference_as_percent_of_the_mean_size": 46.7, "mean_absolute_difference_in_changes_between_members_as_percent_of_their_mean_size": 14.8}, "CCSD(T) against ωB97M-V": {"on_each_member's_sign": {"agree": 3, "disagree": 0}, "on_each_pair's_order": {"agree": 3, "disagree": 0}, "mean_difference": 0.4, "mean_absolute_difference_as_percent_of_the_mean_size": 9.2, "mean_absolute_difference_in_changes_between_members_as_percent_of_their_mean_size": 37.0}}}]}